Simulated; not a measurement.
{"formula": "La3Au8Al3", "space_group": "C2/m", "property": "optical response and colour of a metal", "method": {"name": "r²SCAN", "program": "dft", "known_error": "In our tests on 21 metals, its reflectance near 633 nm missed the measured one by 4 percentage points in the median, but by 19 to 28 in copper, TiN and AuAl₂, and in an earlier test by 38 in VN."}, "notes": ["The spectrum is that of independent particles, without local fields or spin–orbit coupling. The free electrons' damping isn't calculated, but taken as 0.1 eV. The transitions between bands are smeared by 0.1 eV, and their lifetimes, which would smooth peaks and dips, are left out.", "A reflectance is a flat surface's at normal incidence, and the colour is that of its mirror reflection in daylight. They and ε are means over polarisations. The film is free-standing and has that mean ε, and the sunlight is AM1.5G. The sphere is far smaller than the wavelength, and a value for a range is a mean over photon energy.", "r²SCAN puts the filled d bands of Au too high, so any transitions from them begin too low, in a true metal by some tenths of an eV. r²SCAN misplaces the f levels of La, so the transitions from or to them are unreliable.", "The lowest plasmon is taken as the first energy at which ε₁ rises through zero with an ε₂ under 2, or under 5 if that zero is sharp. The strongest peak of energy loss can lie far higher. Over 8 eV ε₁ often grazes zero, so the plasmon can be many eV wide, and another zero could have counted. Its energy hasn't been tested against measurement."], "values": {"unscreened_plasma_energy_of_free_electrons_eV": 3.46, "least_unscreened_plasma_energy_over_polarisations_eV": 2.76, "polarisation_of_plasmon_and_onset": "in the direction in which the crystal conducts best", "lowest_plasmon_eV": 12.02, "interband_onset_eV": null, "reflectance_percent": {"450 nm": 52, "550 nm": 55, "633 nm": 56, "650 nm": 57}, "permittivity_at_633_nm": {"ε1": -4.6, "ε2": 15}, "interband_ε2": {"0.5 eV": 86, "0.75 eV": 57, "1 eV": 43, "1.25 eV": 31, "1.5 eV": 21, "2 eV": 15, "3 eV": 8.8, "5 eV": 7.7}, "plasmonic_quality_−ε1/ε2_at_633_nm": 0.3, "colour_CIELAB": {"L*": 79, "a*": 0, "b*": 3, "C*": 3}, "sunlight_absorbed_by_an_opaque_piece_percent": 38, "daylight_through_a_10_nm_film_percent": 30, "width_of_hyperbolic_range_eV": 0.0, "absorption_of_a_small_sphere_in_water_um2_per_um3": {"400 to 700 nm": 22, "700 to 1350 nm": 5.2}, "mean_interband_ε2_from_800_to_2500_nm": 45}, "structure": {"cell": {"a": 16.898, "b": 4.6, "c": 9.135, "beta": 123.27}, "sites": [["La", "2a", 0, 0, 0], ["La", "4i", 0.295, 0, 0.2592], ["Au", "4i", 0.1179, 0, 0.835], ["Au", "4i", 0.1414, 0, 0.4365], ["Au", "4i", 0.3586, 0, 0.9626], ["Au", "4i", 0.4861, 0, 0.6561], ["Al", "2c", 0, 0, 0.5], ["Al", "4i", 0.3273, 0, 0.6578]], "relaxed_in": "r²SCAN", "starting_structure": "a calculated one from the Alexandria database"}, "ground_state": {"method": "r²SCAN", "program": "dft", "energy_above_hull_meV_per_atom": 21, "magnetic_order": "none"}, "notes_on_the_results": {"notes": ["The free electrons' plasma energy is 3.46 eV (4.3 along b, 3.2 at 61° from a and 2.8 at 28° from c). The plasmon is given for light polarised in the direction in which the crystal conducts best. That polarisation's ε₁ first rises through zero at 3.45 eV, but with an ε₂ of 6.9 that is too damped to count as a plasmon. The lowest zero that is sharp, or has little loss, is the plasmon at 12.02 eV.", "Up to 8 eV, the mean ε₂ of the transitions between bands has a local peak of 8.5 at 4.2 eV. For light polarised in the direction in which the crystal conducts best, the ε₂ of the transitions between bands is already over 1 at 0.3 eV, the lowest energy that is looked at, so no onset is given. A clear window, in which it stays under 1 just above the plasmon, is looked for only where the plasmon lies under 5 eV.", "At 633 nm, depending on the polarisation, the reflectance runs from 52 to 61%, a contrast of 9 points.", "The absorption of a small sphere of it in water has no strong, clear peak between 0.5 and 5 eV, but rises to 62 μm² per μm³ by 5 eV. The sphere's plasmon needs ε₁ near −3.5 and a small ε₂.", "From 4.28 eV to 4.85 eV, ε₁ is negative for one polarisation and positive for another, and that is the widest of several such stretches. But to count as hyperbolic it has to be larger in size than ε₂ in both, and no such range is 0.05 eV wide. Within that stretch it comes nearest at 4.48 eV, where ε is −0.50 + 8.4i along b and 0.48 + 7.7i at 55° from c."]}, "run_times": {"this_property": ["r²SCAN single point with independent-particle optics (14 atoms, 225 k-points, 220 bands, k·p interpolation between the k-points): 98 s on 16 vCPUs (AMD EPYC)."]}}